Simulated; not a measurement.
{"formula": "CoNi2Pt9", "space_group": "P4/mmm", "property": "orbital make-up of the electronic states", "method": {"name": "r²SCAN, with Löwdin's projections of the states", "program": "our DFT code", "known_error": "In our tests on 61 crystals, our DFT code and VASP agreed within 0.05 eV on a centre and 1 point on a share nine times in ten, but another choice of orbitals often changes a share by 10 to 60% of itself, and typically moves a centre by 0.1 eV, or by 0.3 for an early metal's d and 0.7 for a metal's p."}, "notes": ["Our DFT code projects the states on free atoms' orbitals, made orthogonal by Löwdin's method, and our own script averages over energy, so counts and shares are approximate.", "A shell's centre is the mean energy of the middle 80% of its filled states, over all its element's atoms, and its marks are the means around their 10% and 90% points. Its count includes its share of the bonds, so a formally empty shell has one too.", "Energies are from the Fermi level, and states are counted down to −12 eV. A shell may have gaps between its marks, so its centre is a mean and needn't be a level. Weight in a distant band can pull a mark far out, and the centre too.", "Densities of states are of both spins, and are converged to about 5%, except beside narrow peaks and in dips. Those at the Fermi level are averaged over about 0.1 eV, so beside a steep edge they take in its tail.", "The rest of the states lies in shells that aren't named, such as most elements' outer s, or in no orbital, as between the atoms. Most metals' empty p shells aren't projected on, so their neighbours' counts and shares take in part of that weight.", "These states are calculated without spin–orbit coupling, which would split Pt 5d.", "The remaining notes are on the crystal's structure and ground state.", "r²SCAN puts the magnetic metals Cr, Fe and Co too low in energy beside many of their compounds, so one that has been made can seem unstable, most of all where that element is among its competing phases.", "r²SCAN can give a metal moments that are too large, or that the real one lacks, and can choose the wrong order."], "values": {"filled_shells": {"Co 3d": {"electrons_per_atom": 7.5, "centre_eV": -2.81, "lower_mark_eV": -5.2, "upper_mark_eV": -0.7}, "Ni 3d": {"electrons_per_atom": 8.7, "centre_eV": -2.04, "lower_mark_eV": -4.2, "upper_mark_eV": -0.5}, "Pt 5d": {"electrons_per_atom": 9.0, "centre_eV": -3.65, "lower_mark_eV": -6.2, "upper_mark_eV": -1.0}}, "states_at_the_fermi_level_per_eV_per_atom": 1.21, "mean_states_per_eV_per_atom_in_ranges_from_the_fermi_level": {"−1.5 to 0 eV": 1.32, "−0.3 to 0 eV": 1.07, "0 to 0.3 eV": 1.17, "0 to 1.5 eV": 0.66}, "shares_at_the_fermi_level_percent": {"Pt 5d": 61, "Ni 3d": 27, "Co 3d": 5, "the rest": 7}, "states_at_the_fermi_level_per_eV_per_atom_of_its_element": {"Co 3d": 0.68, "Ni 3d": 1.98, "Pt 5d": 0.99}}, "structure": {"cell": {"a": 3.858, "c": 11.573}, "sites": [["Co", "1a", 0, 0, 0], ["Ni", "2g", 0, 0, 0.3363], ["Pt", "1c", 0.5, 0.5, 0], ["Pt", "2e", 0, 0.5, 0.5], ["Pt", "2h", 0.5, 0.5, 0.3331], ["Pt", "4i", 0, 0.5, 0.1671]], "relaxed_in": "r²SCAN", "starting_structure": "a calculated one from the Alexandria database"}, "ground_state": {"method": "r²SCAN", "program": "our DFT code", "energy_above_hull_meV_per_atom": 10, "magnetic_order": "ferromagnetic"}, "notes_on_the_results": {"notes": ["Within 1.5 eV of the Fermi level the density of states, per eV and atom and averaged over about 0.1 eV, is highest (1.79) at −1.05 eV. Within 1.5 eV of the Fermi level it is lowest (0.26) at the upper end of that range."]}, "run_times": {"this_property": ["Our DFT code, r²SCAN single point with density of states (12 atoms, 243 k-points, 1,734-point k-mesh for the density of states, spin-polarised): 49 s on 16 vCPUs (AMD EPYC)."]}}